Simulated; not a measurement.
{"material": "ScZn on GaN(0001)", "family": "contacts to nitride semiconductors", "design": {"semiconductor": "GaN", "face": "(0001)", "contact": "ScZn"}, "name": "ScZn on GaN(0001)", "semiconductor": "GaN", "semiconductor_face": "(0001)", "contact": "ScZn", "contact_structure": "relaxed from COD 1527719", "contact_space_group": "Pm-3m", "spin": "none, so any magnetic order is left out", "terminating_element": null, "segregated_element": null, "method": "Periodic cells of alternating semiconductor and contact, each with two interfaces and its own orientation of the contact, which takes the strain. The learned potential PET-MAD chose each cell's endings and arrangement. Our DFT code then relaxed all but the semiconductor's middle in r²SCAN (PAW, 480 eV). A barrier joins r²SCAN's Fermi level to the bulk's HSE06 band edges through the electrostatic potential in that middle, with spin–orbit coupling in the valence edge. It is the named face's, and the interface energy is the mean of that face's and the opposite one's. The interface energy is against the bulk semiconductor and the strained contact, whose strain energy is the learned potential's, at the chemical potentials given, which are in the middle of any range that is left free, and against the pure element for any added atoms. That with no reservoir has each cell at the potentials that favour it least, of those that the two crystals allow. A relaxation has settled once its forces are under 0.12 eV/Å and the next step promises under 0.03 eV, or once they are under 0.35 eV/Å and two steps have gained under 0.03 eV.", "check_against_measurements": {"summary": "This method failed its comparison with measurements on such contacts. Against published electron barriers of 13 contacts on GaN and AlN, it was 1.16 eV off (root mean square), though studies of n-type and p-type layers differ by more than that among themselves. Within one study, the difference between two contacts was 1.00 eV off, which is worse than the 0.42 eV of predicting none. AlGaN₂, BN, most compounds and interface energies are unchecked. That comparison came before the search was made to favour stoichiometric faces, and a rerun of most of its cases was still worse than predicting none. The calculated gaps of GaN and AlN are 3.15 and 5.61 eV, against a measured 3.43 (Liu et al., MRS Proceedings) and 6.02 (Physical Review B 82, 075208, 2010). So these values are this method's, and aren't known to be a real contact's.", "properties": {}}, "notes": ["on this polar face the barrier is rough, as the potential's slope in the semiconductor's middle is followed in a straight line to the face", "every interface is clean and at 0 K; the search lets the outer 3 to 4 Å of each crystal mix, which for a reactive metal can take up most or all of the contact, as that may be only 11 Å thick", "the search is short and can miss the lowest arrangement, and the barriers have no image lowering or band bending", "the k-mesh is shifted to leave out the zone's centre, so states at a band's very edge aren't sampled; a negative barrier means that the Fermi level lies in the band, and its size is rough", "VASP supplied the band edges' small steps from the k-mesh to the true extrema, and the spin–orbit shift", "in choosing the cells, any more or less N than a stoichiometric face has was priced at whichever end of the semiconductor's range of chemical potentials favours it least", "the search could add or remove outer atoms, so the element that meets the contact needn't be the one that usually ends this face"], "caution": "Some of these results are doubtful; see the notes after them.", "electron_barrier_eV": 0.48, "hole_barrier_eV": 2.67, "hse06_band_gap_eV": 3.15, "interface_energy_J_per_m2": -0.15, "interface_energy_with_no_reservoir_J_per_m2": 0.58, "values_are": "means over the cells", "cells_without_a_result": 0, "barrier_standard_error_eV": 0.33, "barrier_standard_error_is": "from these cells' scatter", "chemical_potentials_against_the_elements_eV": {"Ga": -0.65, "N": -0.65, "Sc": -0.43, "Zn": -0.43}, "cells": [{"contact_face": "(111)", "contact_strains_percent": [3.4, 3.4], "area_angstrom2": 61.6, "formula": "Ga55N61Sc22Zn18", "electron_barrier_eV": 0.15, "hole_barrier_eV": 3.0, "interface_energy_J_per_m2": -0.13, "rough_electron_barrier_at_the_opposite_face_eV": 0.01, "depth_of_the_deepest_atom_whose_bonding_differs_from_the_bulks_angstrom": 5.2, "k_mesh": [4, 4, 1], "largest_force_eV_per_angstrom": 0.082, "relaxation_settled": true, "thickest_mixed_layer_angstrom": 1.2, "contact_atoms": 40, "contact_atoms_over_3.6_angstrom_from_the_semiconductors": 24, "structure_from_the_learned_potential": {"lattice_angstrom": [[-1.594, 8.284, 0.0], [-6.377, -5.523, 0.0], [1.781, -2.831, 34.405]], "species": ["Zn", "Zn", "Zn", "Zn", "Zn", "Zn", "Sc", "Sc", "Sc", "Sc", "N", "N", "N", "N", "N", "N", "N", "Sc", "Ga", "Ga", "Ga", "Ga", "Ga", "Ga", "N", "N", "N", "N", "N", "N", "N", "Ga", "Ga", "Ga", "Ga", "Ga", "Ga", "Ga", "N", "N", "N", "N", "N", "N", "N", "Ga", "Ga", "Ga", "Ga", "Ga", "Ga", "Ga", "N", "N", "N", "N", "N", "N", "N", "Ga", "Ga", "Ga", "Ga", "Ga", "Ga", "Ga", "N", "N", "N", "N", "N", "N", "N", "Ga", "Ga", "Ga", "Ga", "Ga", "Ga", "Ga", "N", "N", "N", "N", "N", "N", "N", "Ga", "Ga", "Ga", "Ga", "Ga", "Ga", "Ga", "N", "N", "N", "N", "N", "N", "N", "Ga", "Ga", "Ga", "Ga", "Ga", "Ga", "Ga", "Ga", "Ga", "Ga", "N", "N", "N", "N", "N", "N", "Ga", "Ga", "N", "Ga", "Ga", "Sc", "Sc", "Sc", "N", "N", "N", "N", "N", "Sc", "Sc", "Sc", "Sc", "Zn", "Zn", "Sc", "Zn", "Zn", "Zn", "Zn", "Sc", "Sc", "Sc", "Zn", "Zn", "Zn", "Sc", "Sc", "Sc", "Zn", "Zn", "Zn", "Sc", "Sc", "Sc"], "cartesian_positions_angstrom": [[-5.762, 4.652, -14.603], [-2.833, 0.828, -14.637], [-1.118, 5.502, -14.404], [-4.848, -0.976, -14.478], [-1.586, 8.177, -14.31], [-3.356, 3.633, -14.032], [-2.985, -1.971, -12.332], [-1.58, 1.049, -12.166], [-4.935, 0.838, -12.305], [-6.355, 3.676, -12.12], [-3.179, 0.004, -10.946], [-6.194, 0.074, -10.816], [-3.328, 5.636, -10.793], [-1.612, 2.576, -10.771], [-4.699, -2.828, -10.809], [-4.877, 2.727, -10.797], [-6.367, -5.427, -10.764], [-1.583, 4.606, -10.374], [-4.759, -0.986, -10.062], [-1.545, -0.898, -10.014], [-3.257, 1.874, -10.03], [-4.725, 4.57, -9.972], [-6.431, 1.808, -9.966], [-6.355, -3.614, -9.952], [-1.588, 4.605, -8.206], [-4.757, -0.938, -8.148], [-1.591, -0.897, -8.115], [-3.213, 1.836, -8.127], [-4.767, 4.586, -8.08], [-6.397, 1.84, -8.075], [-6.36, -3.658, -8.066], [-3.145, 5.515, -7.462], [-6.391, -0.032, -7.47], [-1.608, 2.799, -7.466], [-3.191, 0.003, -7.444], [-4.792, 2.749, -7.416], [-4.757, -2.755, -7.417], [-0.006, 0.018, -7.414], [-4.776, -2.759, -5.502], [-6.373, -0.01, -5.537], [-3.186, 0.001, -5.524], [-4.787, 2.759, -5.502], [0.0, 0.005, -5.502], [-1.601, 2.765, -5.533], [-3.181, 5.528, -5.532], [-6.382, -3.673, -4.855], [-1.592, 4.603, -4.86], [-4.78, -0.915, -4.853], [-6.379, 1.83, -4.854], [-1.594, -0.922, -4.854], [-3.185, 1.842, -4.854], [-4.771, 4.606, -4.854], [-6.377, -3.682, -2.917], [-1.594, 4.602, -2.917], [-4.783, -0.92, -2.917], [-6.377, 1.841, -2.917], [-1.594, -0.92, -2.917], [-3.188, 1.841, -2.917], [-4.783, 4.602, -2.917], [-4.783, -2.761, -2.277], [-6.377, 0.0, -2.277], [-3.188, 0.0, -2.277], [-4.783, 2.761, -2.277], [0.0, 0.0, -2.277], [-1.594, 2.761, -2.277], [-3.188, 5.522, -2.277], [-4.783, -2.761, -0.32], [-6.377, 0.0, -0.32], [-3.188, 0.0, -0.32], [-4.783, 2.761, -0.32], [0.0, 0.0, -0.32], [-1.594, 2.761, -0.32], [-3.188, 5.522, -0.32], [-6.377, -3.682, 0.32], [-1.594, 4.602, 0.32], [-4.783, -0.92, 0.32], [-6.377, 1.841, 0.32], [-1.594, -0.92, 0.32], [-3.188, 1.841, 0.32], [-4.783, 4.602, 0.32], [-6.377, -3.682, 2.277], [-1.594, 4.602, 2.277], [-4.783, -0.92, 2.277], [-6.377, 1.841, 2.277], [-1.594, -0.92, 2.277], [-3.188, 1.841, 2.277], [-4.783, 4.602, 2.277], [-4.783, -2.761, 2.917], [-6.377, 0.0, 2.917], [-3.188, 0.0, 2.917], [-4.783, 2.761, 2.917], [0.0, 0.0, 2.917], [-1.594, 2.761, 2.917], [-3.188, 5.522, 2.917], [-4.794, -2.771, 4.919], [-6.388, -0.027, 4.922], [-3.262, 0.004, 4.897], [-4.79, 2.811, 4.915], [0.05, 0.021, 4.873], [-1.61, 2.715, 4.916], [-3.147, 5.555, 4.807], [-6.372, -3.68, 5.557], [-1.629, 4.567, 5.486], [-4.84, -0.969, 5.55], [-6.332, 1.822, 5.514], [-1.587, -0.901, 5.433], [-3.246, 1.858, 5.543], [-4.742, 4.685, 5.58], [-2.938, -0.31, 7.541], [-6.678, -5.852, 7.559], [-3.631, 5.145, 7.728], [-1.794, 4.418, 7.458], [-6.482, 1.702, 7.536], [-3.323, 1.659, 7.57], [-4.803, -1.069, 7.706], [-1.628, -1.332, 8.879], [-6.444, -3.85, 7.65], [-6.746, -0.119, 8.188], [-1.754, 2.634, 8.22], [-4.842, 4.297, 9.104], [-4.894, -2.957, 8.502], [-4.92, 2.41, 8.58], [-1.269, 0.343, 10.13], [-4.68, -0.331, 9.932], [-2.468, -2.364, 10.462], [-6.767, -0.364, 10.124], [-1.803, 2.332, 10.141], [-4.748, -2.384, 10.54], [-5.078, 1.864, 10.514], [-2.96, -0.218, 11.169], [-6.746, -2.136, 11.197], [-5.886, 3.897, 11.163], [-6.739, 1.051, 11.584], [-3.28, 1.902, 11.552], [-1.874, 3.506, 13.724], [-6.672, -5.014, 12.57], [-3.507, -1.011, 13.007], [-6.565, 2.503, 14.145], [-2.464, 6.339, 13.743], [-5.643, -2.997, 13.976], [-4.162, 1.57, 14.17], [-4.491, 4.426, 14.554], [-6.261, -0.285, 14.786], [-1.505, 0.87, 15.009], [-2.031, 3.544, 16.23], [-3.635, -1.039, 15.983], [-6.848, 2.641, 16.545], [-5.666, -2.902, 16.947], [-2.59, 6.32, 16.752], [-4.219, 1.688, 16.963], [-4.612, 4.458, 17.418], [-6.356, -0.148, 17.568], [-1.465, 0.777, 17.775], [-1.923, 3.569, 18.98], [-3.644, -1.031, 18.938], [-6.798, 2.575, 19.267]]}, "structure_relaxed_in_r2scan": {"lattice_angstrom": [[-1.594, 8.284, 0.0], [-6.377, -5.523, 0.0], [1.794, -2.935, 34.323]], "species": ["Zn", "Zn", "Zn", "Zn", "Zn", "Zn", "Sc", "Sc", "Sc", "Sc", "N", "N", "N", "N", "N", "N", "N", "Sc", "Ga", "Ga", "Ga", "Ga", "Ga", "Ga", "N", "N", "N", "N", "N", "N", "N", "Ga", "Ga", "Ga", "Ga", "Ga", "Ga", "Ga", "N", "N", "N", "N", "N", "N", "N", "Ga", "Ga", "Ga", "Ga", "Ga", "Ga", "Ga", "N", "N", "N", "N", "N", "N", "N", "Ga", "Ga", "Ga", "Ga", "Ga", "Ga", "Ga", "N", "N", "N", "N", "N", "N", "N", "Ga", "Ga", "Ga", "Ga", "Ga", "Ga", "Ga", "N", "N", "N", "N", "N", "N", "N", "Ga", "Ga", "Ga", "Ga", "Ga", "Ga", "Ga", "N", "N", "N", "N", "N", "N", "N", "Ga", "Ga", "Ga", "Ga", "Ga", "Ga", "Ga", "Ga", "Ga", "Ga", "N", "N", "N", "N", "N", "N", "Ga", "Ga", "N", "Ga", "Ga", "Sc", "Sc", "Sc", "N", "N", "N", "N", "N", "Sc", "Sc", "Sc", "Sc", "Zn", "Zn", "Sc", "Zn", "Zn", "Zn", "Zn", "Sc", "Sc", "Sc", "Zn", "Zn", "Zn", "Sc", "Sc", "Sc", "Zn", "Zn", "Zn", "Sc", "Sc", "Sc"], "cartesian_positions_angstrom": [[-5.564, 4.713, -14.559], [-2.872, 0.926, -14.655], [-1.055, 5.522, -14.327], [-4.773, -0.948, -14.436], [-1.594, 8.206, -14.237], [-3.233, 3.573, -13.948], [-3.02, -1.946, -12.345], [-1.591, 1.061, -12.215], [-4.957, 0.83, -12.337], [-6.371, 3.659, -12.167], [-3.182, 0.005, -10.895], [-6.188, 0.086, -10.777], [-3.365, 5.645, -10.763], [-1.617, 2.552, -10.726], [-4.727, -2.836, -10.75], [-4.876, 2.737, -10.74], [-6.358, -5.438, -10.711], [-1.599, 4.599, -10.614], [-4.764, -0.988, -10.072], [-1.555, -0.886, -10.031], [-3.265, 1.854, -10.035], [-4.746, 4.567, -9.972], [-6.433, 1.813, -9.965], [-6.361, -3.627, -9.95], [-1.597, 4.602, -8.231], [-4.765, -0.936, -8.122], [-1.596, -0.9, -8.097], [-3.215, 1.829, -8.1], [-4.773, 4.582, -8.051], [-6.399, 1.836, -8.046], [-6.367, -3.664, -8.035], [-3.141, 5.508, -7.499], [-6.409, -0.042, -7.505], [-1.613, 2.808, -7.502], [-3.195, -0.004, -7.453], [-4.795, 2.744, -7.426], [-4.763, -2.757, -7.428], [-0.012, 0.012, -7.426], [-4.777, -2.759, -5.49], [-6.378, -0.011, -5.53], [-3.191, -0.002, -5.507], [-4.786, 2.756, -5.488], [-0.005, 0.001, -5.488], [-1.603, 2.766, -5.528], [-3.182, 5.524, -5.527], [-6.385, -3.674, -4.871], [-1.595, 4.601, -4.875], [-4.788, -0.916, -4.867], [-6.381, 1.828, -4.87], [-1.598, -0.928, -4.868], [-3.184, 1.841, -4.868], [-4.773, 4.604, -4.869], [-6.377, -3.682, -2.917], [-1.594, 4.602, -2.917], [-4.783, -0.92, -2.917], [-6.377, 1.841, -2.917], [-1.594, -0.92, -2.917], [-3.188, 1.841, -2.917], [-4.783, 4.602, -2.917], [-4.783, -2.761, -2.277], [-6.377, 0.0, -2.277], [-3.188, 0.0, -2.277], [-4.783, 2.761, -2.277], [0.0, 0.0, -2.277], [-1.594, 2.761, -2.277], [-3.188, 5.522, -2.277], [-4.783, -2.761, -0.32], [-6.377, 0.0, -0.32], [-3.188, 0.0, -0.32], [-4.783, 2.761, -0.32], [0.0, 0.0, -0.32], [-1.594, 2.761, -0.32], [-3.188, 5.522, -0.32], [-6.377, -3.682, 0.32], [-1.594, 4.602, 0.32], [-4.783, -0.92, 0.32], [-6.377, 1.841, 0.32], [-1.594, -0.92, 0.32], [-3.188, 1.841, 0.32], [-4.783, 4.602, 0.32], [-6.377, -3.682, 2.277], [-1.594, 4.602, 2.277], [-4.783, -0.92, 2.277], [-6.377, 1.841, 2.277], [-1.594, -0.92, 2.277], [-3.188, 1.841, 2.277], [-4.783, 4.602, 2.277], [-4.783, -2.761, 2.917], [-6.377, 0.0, 2.917], [-3.188, 0.0, 2.917], [-4.783, 2.761, 2.917], [0.0, 0.0, 2.917], [-1.594, 2.761, 2.917], [-3.188, 5.522, 2.917], [-4.79, -2.775, 4.9], [-6.39, -0.036, 4.903], [-3.257, -0.004, 4.86], [-4.793, 2.796, 4.901], [0.046, 0.009, 4.849], [-1.611, 2.707, 4.888], [-3.142, 5.554, 4.802], [-6.371, -3.696, 5.557], [-1.63, 4.552, 5.491], [-4.833, -0.972, 5.581], [-6.347, 1.81, 5.529], [-1.591, -0.897, 5.481], [-3.245, 1.834, 5.55], [-4.733, 4.678, 5.578], [-2.98, -0.335, 7.608], [-6.643, -5.842, 7.663], [-3.624, 5.131, 7.76], [-1.816, 4.39, 7.439], [-6.483, 1.67, 7.513], [-3.318, 1.622, 7.53], [-4.836, -1.08, 7.67], [-1.655, -1.305, 8.851], [-6.446, -3.856, 7.571], [-6.774, -0.143, 8.208], [-1.754, 2.58, 8.226], [-4.814, 4.278, 9.054], [-4.906, -2.975, 8.485], [-4.912, 2.379, 8.574], [-1.297, 0.249, 10.3], [-4.753, -0.376, 9.98], [-2.553, -2.378, 10.548], [-6.844, -0.408, 10.115], [-1.828, 2.242, 10.099], [-4.827, -2.464, 10.404], [-5.138, 1.841, 10.453], [-3.063, -0.291, 11.158], [-6.793, -2.197, 11.184], [-5.943, 3.86, 11.129], [-6.797, 1.006, 11.584], [-3.345, 1.91, 11.508], [-1.958, 3.75, 13.59], [-6.658, -4.99, 12.623], [-3.378, -0.839, 13.116], [-6.548, 2.56, 14.124], [-2.379, 6.465, 13.761], [-5.614, -2.896, 13.883], [-4.176, 1.749, 14.134], [-4.546, 4.568, 14.524], [-6.206, -0.246, 14.724], [-1.496, 1.069, 14.974], [-2.013, 3.7, 16.147], [-3.592, -1.019, 16.04], [-6.683, 2.691, 16.527], [-5.634, -2.858, 16.886], [-2.526, 6.454, 16.704], [-4.079, 1.75, 16.951], [-4.521, 4.564, 17.389], [-6.273, -0.054, 17.526], [-1.418, 0.814, 17.794], [-1.804, 3.61, 18.884], [-3.642, -0.991, 18.905], [-6.672, 2.502, 19.279]]}}, {"contact_face": "(110)", "contact_strains_percent": [4.7, -6.2], "area_angstrom2": 61.6, "formula": "Ga56N62Sc26Zn22", "electron_barrier_eV": 0.81, "hole_barrier_eV": 2.34, "interface_energy_J_per_m2": -0.18, "rough_electron_barrier_at_the_opposite_face_eV": -0.15, "depth_of_the_deepest_atom_whose_bonding_differs_from_the_bulks_angstrom": 5.2, "k_mesh": [6, 2, 1], "largest_force_eV_per_angstrom": 0.114, "relaxation_settled": true, "thickest_mixed_layer_angstrom": 2.0, "contact_atoms": 48, "contact_atoms_over_3.6_angstrom_from_the_semiconductors": 28, "structure_from_the_learned_potential": {"lattice_angstrom": [[0.0, 5.523, 0.0], [-11.159, -2.761, 0.0], [-1.696, 1.077, 36.273]], "species": ["Sc", "Sc", "Sc", "Zn", "Zn", "Zn", "Zn", "Sc", "N", "Zn", "Zn", "Sc", "Sc", "Sc", "Sc", "N", "N", "N", "N", "N", "N", "N", "Ga", "Ga", "Ga", "Ga", "Ga", "Ga", "Ga", "N", "N", "N", "N", "N", "N", "N", "Ga", "Ga", "Ga", "Ga", "Ga", "Ga", "Ga", "N", "N", "N", "N", "N", "N", "N", "Ga", "Ga", "Ga", "Ga", "Ga", "Ga", "Ga", "N", "N", "N", "N", "N", "N", "N", "Ga", "Ga", "Ga", "Ga", "Ga", "Ga", "Ga", "N", "N", "N", "N", "N", "N", "N", "Ga", "Ga", "Ga", "Ga", "Ga", "Ga", "Ga", "N", "N", "N", "N", "N", "N", "N", "Ga", "Ga", "Ga", "Ga", "Ga", "Ga", "Ga", "N", "N", "N", "N", "N", "N", "N", "Ga", "Ga", "Ga", "Ga", "Ga", "Ga", "Ga", "Ga", "Ga", "N", "Ga", "Ga", "N", "N", "N", "N", "Ga", "Ga", "N", "Ga", "N", "Sc", "Sc", "N", "Sc", "N", "N", "N", "Sc", "Sc", "Sc", "Zn", "N", "Zn", "Zn", "Zn", "Sc", "Sc", "Sc", "Sc", "Zn", "Zn", "Zn", "Zn", "Sc", "Zn", "Sc", "Zn", "Sc", "Zn", "Sc", "Zn", "Sc", "Zn", "Sc", "Zn", "Sc", "Zn", "Sc", "Zn"], "cartesian_positions_angstrom": [[-0.203, 2.173, -15.185], [-9.088, 1.902, -15.009], [-3.393, 0.279, -14.932], [-2.923, 2.962, -14.999], [-8.545, -0.839, -14.699], [-6.407, 1.054, -14.85], [-0.76, 4.961, -14.578], [-5.841, 3.734, -14.497], [-4.413, -0.742, -13.458], [-1.588, 1.532, -13.017], [-10.623, 0.666, -12.98], [-9.899, -2.002, -12.346], [-4.735, 0.864, -12.223], [-3.098, 3.782, -12.215], [-7.954, 0.969, -12.216], [-6.364, 0.068, -10.84], [-9.501, -0.037, -10.859], [-4.699, 2.722, -10.817], [-8.021, 2.686, -10.815], [-3.241, -0.033, -10.763], [-11.111, -2.696, -10.704], [-1.641, 2.825, -10.733], [-7.928, -1.0, -10.086], [-0.04, 1.92, -10.058], [-4.837, -0.982, -10.014], [-6.356, 1.906, -10.028], [-1.527, 4.676, -10.038], [-9.601, 1.804, -9.987], [-3.129, 1.814, -9.978], [-7.96, -0.932, -8.162], [-4.797, -0.933, -8.113], [-6.369, 1.85, -8.124], [-11.153, -0.895, -8.126], [-1.591, 4.622, -8.112], [-9.563, 1.828, -8.089], [-3.182, 1.832, -8.077], [-6.385, 0.0, -7.456], [-1.583, 2.779, -7.441], [-9.555, -0.012, -7.448], [-7.968, 2.762, -7.446], [0.0, 0.021, -7.447], [-3.19, -0.01, -7.438], [-4.777, 2.755, -7.426], [-9.558, -0.004, -5.521], [-6.379, 0.001, -5.53], [-7.968, 2.763, -5.523], [-3.192, -0.004, -5.514], [-4.783, 2.76, -5.509], [0.002, 0.005, -5.52], [-1.59, 2.765, -5.515], [0.004, 1.844, -4.855], [-7.968, -0.92, -4.854], [-9.564, 1.842, -4.86], [-4.784, -0.919, -4.854], [-6.378, 1.84, -4.855], [-1.591, 4.605, -4.855], [-3.183, 1.841, -4.855], [0.0, 1.841, -2.917], [-7.971, -0.92, -2.917], [-9.565, 1.841, -2.917], [-4.783, -0.92, -2.917], [-6.377, 1.841, -2.917], [-1.594, 4.602, -2.917], [-3.188, 1.841, -2.917], [-9.565, 0.0, -2.277], [-6.377, 0.0, -2.277], [-7.971, 2.761, -2.277], [-3.188, 0.0, -2.277], [-4.783, 2.761, -2.277], [0.0, 0.0, -2.277], [-1.594, 2.761, -2.277], [-9.565, 0.0, -0.32], [-6.377, 0.0, -0.32], [-7.971, 2.761, -0.32], [-3.188, 0.0, -0.32], [-4.783, 2.761, -0.32], [0.0, 0.0, -0.32], [-1.594, 2.761, -0.32], [0.0, 1.841, 0.32], [-7.971, -0.92, 0.32], [-9.565, 1.841, 0.32], [-4.783, -0.92, 0.32], [-6.377, 1.841, 0.32], [-1.594, 4.602, 0.32], [-3.188, 1.841, 0.32], [0.0, 1.841, 2.277], [-7.971, -0.92, 2.277], [-9.565, 1.841, 2.277], [-4.783, -0.92, 2.277], [-6.377, 1.841, 2.277], [-1.594, 4.602, 2.277], [-3.188, 1.841, 2.277], [-9.565, 0.0, 2.917], [-6.377, 0.0, 2.917], [-7.971, 2.761, 2.917], [-3.188, 0.0, 2.917], [-4.783, 2.761, 2.917], [0.0, 0.0, 2.917], [-1.594, 2.761, 2.917], [-9.558, 0.027, 4.918], [-6.388, 0.021, 4.897], [-7.98, 2.776, 4.976], [-3.186, -0.015, 4.864], [-4.798, 2.685, 4.821], [0.017, 0.009, 4.845], [-1.605, 2.768, 4.877], [-0.007, 1.845, 5.475], [-7.958, -0.879, 5.562], [-9.607, 1.863, 5.583], [-4.793, -0.942, 5.464], [-6.374, 1.842, 5.559], [-1.59, 4.606, 5.528], [-3.182, 1.809, 5.49], [-0.818, 5.398, 7.737], [-1.442, 2.659, 8.317], [-0.038, 1.724, 7.411], [-4.63, 3.446, 7.483], [-8.07, 2.839, 8.097], [-7.938, -0.815, 7.563], [-3.239, 2.056, 7.447], [-9.721, 1.856, 7.648], [-6.332, 2.001, 7.735], [-9.68, -0.088, 8.144], [-3.599, 0.885, 8.869], [-4.65, -0.79, 9.003], [-6.536, 0.221, 8.546], [-1.767, 0.211, 9.492], [-2.962, 3.995, 10.106], [-10.116, 2.111, 9.916], [-9.908, 0.14, 10.063], [-6.054, 3.33, 10.06], [-6.739, -0.116, 10.454], [-8.187, 2.941, 10.124], [-4.088, 2.083, 10.52], [-8.509, -0.751, 11.217], [-2.165, 1.068, 11.302], [-5.264, 0.58, 11.662], [-0.023, 2.899, 11.739], [-3.447, -0.536, 11.928], [-7.928, 2.119, 12.048], [-4.38, 3.142, 12.353], [-10.826, 2.69, 12.64], [-3.37, -0.496, 14.035], [-0.75, 1.948, 14.249], [-6.359, 2.963, 14.229], [-9.113, 1.097, 14.295], [-9.026, -1.63, 14.154], [-6.323, 0.213, 14.426], [-3.603, 2.244, 14.533], [-0.707, 4.647, 14.764], [-10.304, 2.996, 16.672], [-10.59, 0.253, 16.622], [-7.783, -0.698, 16.661], [-7.614, 2.047, 16.674], [-2.288, 3.42, 16.726], [-2.065, 0.65, 16.507], [-4.923, 1.162, 16.721], [-5.035, 3.945, 16.568], [-9.126, 1.044, 19.054], [-9.004, -1.682, 19.228], [-6.337, 3.117, 19.067], [-6.417, 0.307, 19.068], [-0.718, 1.723, 18.861], [-0.665, 4.499, 18.772], [-3.452, -0.286, 19.054], [-3.627, 2.445, 19.005]]}, "structure_relaxed_in_r2scan": {"lattice_angstrom": [[0.0, 5.523, 0.0], [-11.159, -2.761, 0.0], [-1.563, 1.044, 36.239]], "species": ["Sc", "Sc", "Sc", "Zn", "Zn", "Zn", "Zn", "Sc", "N", "Zn", "Zn", "Sc", "Sc", "Sc", "Sc", "N", "N", "N", "N", "N", "N", "N", "Ga", "Ga", "Ga", "Ga", "Ga", "Ga", "Ga", "N", "N", "N", "N", "N", "N", "N", "Ga", "Ga", "Ga", "Ga", "Ga", "Ga", "Ga", "N", "N", "N", "N", "N", "N", "N", "Ga", "Ga", "Ga", "Ga", "Ga", "Ga", "Ga", "N", "N", "N", "N", "N", "N", "N", "Ga", "Ga", "Ga", "Ga", "Ga", "Ga", "Ga", "N", "N", "N", "N", "N", "N", "N", "Ga", "Ga", "Ga", "Ga", "Ga", "Ga", "Ga", "N", "N", "N", "N", "N", "N", "N", "Ga", "Ga", "Ga", "Ga", "Ga", "Ga", "Ga", "N", "N", "N", "N", "N", "N", "N", "Ga", "Ga", "Ga", "Ga", "Ga", "Ga", "Ga", "Ga", "Ga", "N", "Ga", "Ga", "N", "N", "N", "N", "Ga", "Ga", "N", "Ga", "N", "Sc", "Sc", "N", "Sc", "N", "N", "N", "Sc", "Sc", "Sc", "Zn", "N", "Zn", "Zn", "Zn", "Sc", "Sc", "Sc", "Sc", "Zn", "Zn", "Zn", "Zn", "Sc", "Zn", "Sc", "Zn", "Sc", "Zn", "Sc", "Zn", "Sc", "Zn", "Sc", "Zn", "Sc", "Zn", "Sc", "Zn"], "cartesian_positions_angstrom": [[-0.237, 2.244, -15.152], [-9.134, 1.868, -15.017], [-3.481, 0.326, -14.981], [-3.037, 3.01, -15.133], [-8.554, -0.9, -14.729], [-6.414, 1.051, -14.859], [-0.801, 5.044, -14.64], [-5.822, 3.716, -14.38], [-4.36, -0.731, -13.419], [-1.665, 1.487, -13.058], [-10.686, 0.732, -12.964], [-9.993, -1.989, -12.421], [-4.726, 0.922, -12.251], [-2.711, 4.029, -12.454], [-7.97, 0.973, -12.269], [-6.363, 0.045, -10.825], [-9.505, -0.049, -10.832], [-4.75, 2.68, -10.756], [-8.015, 2.66, -10.784], [-3.211, -0.016, -10.75], [-11.13, -2.697, -10.684], [-1.643, 2.861, -10.676], [-7.928, -1.015, -10.115], [-0.045, 1.925, -10.075], [-4.803, -1.01, -10.092], [-6.369, 1.864, -10.015], [-1.548, 4.683, -9.991], [-9.605, 1.804, -10.017], [-3.145, 1.852, -10.007], [-7.961, -0.943, -8.152], [-4.79, -0.938, -8.13], [-6.378, 1.833, -8.088], [-11.156, -0.898, -8.113], [-1.592, 4.626, -8.063], [-9.569, 1.824, -8.085], [-3.183, 1.832, -8.067], [-6.378, -0.02, -7.474], [-1.588, 2.772, -7.448], [-9.553, -0.017, -7.465], [-7.973, 2.752, -7.457], [0.006, 0.022, -7.45], [-3.205, -0.006, -7.449], [-4.78, 2.755, -7.449], [-9.557, -0.006, -5.516], [-6.379, -0.006, -5.523], [-7.971, 2.76, -5.513], [-3.196, -0.005, -5.504], [-4.784, 2.759, -5.506], [0.004, 0.005, -5.506], [-1.591, 2.762, -5.503], [0.004, 1.843, -4.862], [-7.968, -0.924, -4.863], [-9.564, 1.838, -4.867], [-4.787, -0.924, -4.861], [-6.377, 1.835, -4.868], [-1.594, 4.604, -4.865], [-3.187, 1.839, -4.864], [0.0, 1.841, -2.917], [-7.971, -0.92, -2.917], [-9.565, 1.841, -2.917], [-4.783, -0.92, -2.917], [-6.377, 1.841, -2.917], [-1.594, 4.602, -2.917], [-3.188, 1.841, -2.917], [-9.565, 0.0, -2.277], [-6.377, 0.0, -2.277], [-7.971, 2.761, -2.277], [-3.188, 0.0, -2.277], [-4.783, 2.761, -2.277], [0.0, 0.0, -2.277], [-1.594, 2.761, -2.277], [-9.565, 0.0, -0.32], [-6.377, 0.0, -0.32], [-7.971, 2.761, -0.32], [-3.188, 0.0, -0.32], [-4.783, 2.761, -0.32], [0.0, 0.0, -0.32], [-1.594, 2.761, -0.32], [0.0, 1.841, 0.32], [-7.971, -0.92, 0.32], [-9.565, 1.841, 0.32], [-4.783, -0.92, 0.32], [-6.377, 1.841, 0.32], [-1.594, 4.602, 0.32], [-3.188, 1.841, 0.32], [0.0, 1.841, 2.277], [-7.971, -0.92, 2.277], [-9.565, 1.841, 2.277], [-4.783, -0.92, 2.277], [-6.377, 1.841, 2.277], [-1.594, 4.602, 2.277], [-3.188, 1.841, 2.277], [-9.565, 0.0, 2.917], [-6.377, 0.0, 2.917], [-7.971, 2.761, 2.917], [-3.188, 0.0, 2.917], [-4.783, 2.761, 2.917], [0.0, 0.0, 2.917], [-1.594, 2.761, 2.917], [-9.563, 0.032, 4.904], [-6.391, 0.025, 4.885], [-7.984, 2.78, 4.958], [-3.192, -0.014, 4.854], [-4.805, 2.691, 4.808], [0.011, 0.012, 4.826], [-1.615, 2.772, 4.866], [-0.014, 1.848, 5.467], [-7.96, -0.874, 5.57], [-9.612, 1.872, 5.581], [-4.799, -0.943, 5.486], [-6.379, 1.847, 5.574], [-1.598, 4.614, 5.534], [-3.201, 1.811, 5.492], [-0.795, 5.405, 7.731], [-1.481, 2.683, 8.255], [-0.062, 1.733, 7.389], [-4.671, 3.424, 7.515], [-8.094, 2.856, 8.13], [-7.959, -0.799, 7.557], [-3.271, 2.048, 7.434], [-9.765, 1.883, 7.627], [-6.356, 2.005, 7.7], [-9.7, -0.067, 8.135], [-3.596, 0.862, 8.875], [-4.65, -0.818, 8.998], [-6.519, 0.213, 8.548], [-1.745, 0.193, 9.474], [-2.928, 3.963, 10.128], [-10.159, 2.14, 9.952], [-9.931, 0.158, 10.026], [-6.075, 3.357, 10.136], [-6.743, -0.102, 10.448], [-8.207, 2.958, 10.131], [-4.086, 2.048, 10.501], [-8.541, -0.682, 11.21], [-2.186, 1.039, 11.317], [-5.286, 0.585, 11.72], [-0.119, 2.867, 11.6], [-3.451, -0.548, 11.91], [-8.054, 2.158, 12.062], [-4.344, 3.143, 12.356], [-10.842, 2.57, 12.642], [-3.238, -0.539, 14.014], [-0.729, 1.943, 14.158], [-6.362, 3.008, 14.174], [-9.002, 0.974, 14.315], [-9.074, -1.743, 14.159], [-6.143, 0.253, 14.548], [-3.624, 2.184, 14.518], [-0.604, 4.632, 14.82], [-10.221, 3.032, 16.697], [-10.566, 0.276, 16.608], [-7.734, -0.718, 16.697], [-7.522, 2.023, 16.58], [-2.224, 3.382, 16.693], [-1.971, 0.613, 16.474], [-4.85, 1.148, 16.802], [-4.973, 3.938, 16.435], [-9.032, 1.077, 18.977], [-8.903, -1.636, 19.324], [-6.281, 3.091, 18.972], [-6.394, 0.266, 19.114], [-0.644, 1.729, 18.878], [-0.6, 4.504, 18.715], [-3.356, -0.277, 19.008], [-3.531, 2.455, 19.075]]}}], "notes_on_the_results": {"notes": ["in cells 1 and 2 one or more of the contact's atoms have at least four N neighbours, as in their nitride, which the mixed layer's thickness can miss; the barrier is that of this reacted interface", "in cells 1 and 2 the two interfaces together hold much more N than the semiconductor's formula gives, as the search could add and remove atoms; a real contact with less N to draw on could have another barrier", "at electron barriers under 0.29 eV the Fermi level is inside r²SCAN's own conduction band, whose electrons may hold the barrier up", "in 1 of its 2 cells the two crystals have mixed, so the interface isn't abrupt: the barrier there is that of the mixed layer found, and not of the contact's own crystal and face, and the interface energy includes the heat of that reaction, as far as this thin cell and short search let it go", "the search could add or remove atoms at the chemical potentials given, as if from a reservoir, and the interface energy includes what that gained; had the two crystals been their only source, with pure elements left over, the same cells would give 0.58 J/m², or less if those elements reacted in turn"]}, "run_times": ["structure search with the learned potential PET-MAD, 2 runs (156 to 166 atoms): 694 to 1,033 s each on 16 vCPUs (AMD EPYC).", "r²SCAN relaxation in our DFT code, 2 runs (156 to 166 atoms): 297 to 1,561 s each on 16 vCPUs (Intel Xeon).", "r²SCAN single point in our DFT code (156 atoms): 1,530 s on 16 vCPUs (Intel Xeon).", "r²SCAN single point in our DFT code (166 atoms): 157 s on 16 vCPUs (Intel Xeon)."]}